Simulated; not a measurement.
{"formula": "Sr5NbN5", "space_group": "Pbcm", "property": "band gap under pressure", "method": {"name": "r²SCAN, from cells of slightly less and more volume with the shape and atoms relaxed, at 0 K", "program": "dft", "known_error": "In our tests of r²SCAN on nine mostly stiff crystals without moments, the gap's dE/d ln V was on average 1.0 eV from the measured one and its dE/dP 7 meV per GPa, though a soft crystal's error per GPa can be many times that."}, "notes": ["The remaining notes are on the crystal's structure and ground state.", "The gap in r²SCAN is typically 20 to 30% too narrow, by our tests."], "caution": "Some of these results are doubtful; see the notes after them.", "structure": {"cell": {"a": 6.456, "b": 17.898, "c": 7.289}, "sites": [["Sr", "4c", 0.0412, 0.25, 0], ["Sr", "4d", 0.1855, 0.0805, 0.25], ["Sr", "4d", 0.495, 0.735, 0.25], ["Sr", "8e", 0.2913, 0.5753, 0.0065], ["Nb", "4d", 0.2783, 0.4069, 0.25], ["N", "4d", -0.0034, 0.4482, 0.25], ["N", "4d", 0.1423, 0.6761, 0.25], ["N", "4d", 0.4746, 0.489, 0.25], ["N", "8e", 0.352, 0.1539, 0.5317]], "relaxed_in": "r²SCAN", "starting_structure": "a measured one from the Crystallography Open Database"}, "values": {"gap_slope_with_pressure_meV_per_GPa": 9.7, "gap_slope_with_log_volume_eV": -0.76, "least_direct_gap_slope_with_log_volume_eV": -0.83, "hydrostatic_bulk_modulus_GPa": 78.4}, "ground_state": {"method": "r²SCAN", "program": "dft", "energy_above_hull_meV_per_atom": 0, "band_gap_eV": 1.52, "magnetic_order": "none"}, "notes_on_the_results": {"notes": ["With 2% less and more volume (steps of 0.02 in ln V), and the shape and atoms relaxed, the pressure changes by +1.65 and −1.49 GPa, which is a bulk modulus of 78.4 GPa. Each 1% of volume changes a by 0.35%, b by 0.33% and c by 0.33%.", "The r²SCAN gap changes by +15 meV when squeezed and by −16 meV when stretched, so dE/d ln V is −0.76 eV and dE/dP is 9.7 meV per GPa.", "The least direct gap changes by +15 meV when squeezed and by −18 meV when stretched, so its dE/d ln V is −0.83 eV and its dE/dP is 10.5 meV per GPa.", "A slope of under 1 eV in the volume is within the method's error, so even its sign is unsure."]}, "run_times": {"this_property": ["r²SCAN relaxation in a fixed cell, 6 runs (44 atoms, 60 k-points): from 40 s (4 steps) to 88 s (6 steps) on 16 vCPUs (AMD EPYC), summing to 6.2 min.", "r²SCAN single point with band energies, 3 runs (44 atoms, 12 k-points, bands at 31 k-points): 26 to 30 s each on 16 vCPUs (AMD EPYC), summing to 85 s.", "Together these used 2.0 vCPU-hours."]}}